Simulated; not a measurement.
{"formula": "Mg2Pd3Pt3", "space_group": "Pmmm", "property": "orbital make-up of the electronic states", "method": {"name": "r²SCAN, with Löwdin's projections of the states", "program": "our DFT code", "known_error": "In our tests on 61 crystals, our DFT code and VASP agreed within 0.05 eV on a centre and 1 point on a share nine times in ten, but another choice of orbitals often changes a share by 10 to 60% of itself, and typically moves a centre by 0.1 eV, or by 0.3 for an early metal's d and 0.7 for a metal's p."}, "notes": ["Our DFT code projects the states on free atoms' orbitals, made orthogonal by Löwdin's method, and our own script averages over energy, so counts and shares are approximate.", "A shell's centre is the mean energy of the middle 80% of its filled states, over all its element's atoms, and its marks are the means around their 10% and 90% points. Its count includes its share of the bonds, so a formally empty shell has one too.", "Energies are from the Fermi level, and states are counted down to −12 eV. A shell may have gaps between its marks, so its centre is a mean and needn't be a level. Weight in a distant band can pull a mark far out, and the centre too.", "Densities of states are of both spins, and are converged to about 5%, except beside narrow peaks and in dips. Those at the Fermi level are averaged over about 0.1 eV, so beside a steep edge they take in its tail.", "The rest of the states lies in shells that aren't named, such as most elements' outer s, or in no orbital, as between the atoms. Most metals' empty p shells aren't projected on, so their neighbours' counts and shares take in part of that weight.", "These states are calculated without spin–orbit coupling, which would split Pt 5d."], "structure": {"cell": {"a": 3.933, "b": 3.958, "c": 7.8}, "sites": [["Mg", "2q", 0, 0, 0.2497], ["Pd", "1b", 0.5, 0, 0], ["Pd", "1d", 0.5, 0, 0.5], ["Pd", "1e", 0, 0.5, 0], ["Pt", "1g", 0, 0.5, 0.5], ["Pt", "2t", 0.5, 0.5, 0.2493]], "relaxed_in": "r²SCAN", "starting_structure": "a calculated one from the Alexandria database"}, "values": {"filled_shells": {"Pd 4d": {"electrons_per_atom": 9.4, "centre_eV": -2.85, "lower_mark_eV": -4.9, "upper_mark_eV": -1.0}, "Pt 5d": {"electrons_per_atom": 9.2, "centre_eV": -3.03, "lower_mark_eV": -5.1, "upper_mark_eV": -0.9}}, "states_at_the_fermi_level_per_eV_per_atom": 1.04, "mean_states_per_eV_per_atom_in_ranges_from_the_fermi_level": {"−1.5 to 0 eV": 1.04, "−0.3 to 0 eV": 0.93, "0 to 0.3 eV": 0.82, "0 to 1.5 eV": 0.33}, "shares_at_the_fermi_level_percent": {"Pd 4d": 40, "Pt 5d": 40, "the rest": 20}, "states_at_the_fermi_level_per_eV_per_atom_of_its_element": {"Pd 4d": 1.1, "Pt 5d": 1.1}}, "ground_state": {"method": "r²SCAN", "program": "our DFT code", "energy_above_hull_meV_per_atom": 4, "magnetic_order": "none"}, "notes_on_the_results": {"notes": ["Within 1.5 eV of the Fermi level the density of states, per eV and atom and averaged over about 0.1 eV, is highest (1.88) at the lower end of that range. Within 1.5 eV of the Fermi level it is lowest (0.13) at +1.15 eV."]}, "run_times": {"this_property": ["Our DFT code, r²SCAN single point with density of states (8 atoms, 405 k-points, 2,601-point k-mesh for the density of states): 24 s on 16 vCPUs (AMD EPYC)."]}}